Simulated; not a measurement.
{"formula": "Mg2NiRh", "space_group": "Fm-3m", "property": "plasma frequency and Fermi velocity", "method": {"name": "r²SCAN", "program": "The DFT code and BoltzTraP2 26.3.1", "known_error": "In our tests on 28 metals, its plasma frequencies missed the measured ones by 13% in the median and were mostly too high, most of all in the magnets Fe and FeSn, at 1.7 and 2.6 times the measured."}, "notes": ["BoltzTraP2 interpolated the bands from 286 irreducible k-points. The sums over the Fermi surface are at 300 K, without spin–orbit coupling. The plasma frequency is Drude's, unscreened. All electrons are taken to have one mean free path λ, which isn't calculated. Correlations that make electrons heavier are left out."], "values": {"plasma_frequency_eV": 5.59, "rms_fermi_velocity_1e5_m_per_s": 6.17, "resistivity_times_mean_free_path_1e-16_ohm_m2": 11.0}, "structure": {"cell": {"a": 6.099}, "sites": [["Mg", "8c", 0.25, 0.25, 0.25], ["Ni", "4a", 0, 0, 0], ["Rh", "4b", 0.5, 0.5, 0.5]], "relaxed_in": "r²SCAN", "starting_structure": "a calculated one from the Alexandria database"}, "ground_state": {"method": "r²SCAN", "program": "dft", "energy_above_hull_meV_per_atom": 21, "magnetic_order": "none"}, "notes_on_the_results": {"notes": ["On their own k-mesh, these sums have 0.45 states per eV and atom at the Fermi level."]}, "run_times": {"this_property": ["r²SCAN single point with band energies, 5 runs (4 atoms, 9×9×9 k-mesh): from 6 s (bands at 56 k-points) to 14 s (bands at 320 k-points) on 4 vCPUs (AMD EPYC), summing to 42 s.", "BoltzTraP2, band interpolation and Boltzmann transport, 3 runs (4 atoms, 4 bands): from 7 s (56 irreducible k-points) to 12 s (286 irreducible k-points) on 4 vCPUs (AMD EPYC), summing to 26 s.", "Together these used 4.5 vCPU-minutes."]}}